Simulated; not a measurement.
{"kind": "a ferroelectric domain wall in a random alloy", "material": "Al₀.₆₆₇Mg₀.₁₆₇Ti₀.₁₆₇N", "phase": "wurtzite (P6₃mc), whose non-polar parent has flat hexagonal layers. That phase is assumed, and needn't be the stable one, nor switch in practice", "condition": "on its own relaxed lattice", "wall": "180° wall on (11-20), the armchair inversion boundary", "method": "Plane-wave PAW DFT at 0 K, with no applied field and no zero-point energy, in the DFT code, whose builds are named with the runs below. The main method is r²SCAN+rVV10, on whose forces the structures were relaxed. The periodic cell has 240 sites and two walls, and is 24 Å long. It holds one random arrangement (number 1), with the guests spread evenly over the planes, and its lattice is the single domain's, relaxed in the host's shape. The wall's energy is the mean of four walls, from two cells in which the domains have changed places, so that the alloy's local preference for either domain cancels. One wall was then put at four places, 1.6 Å apart, which climbing elastic bands join, with the wall held flat, so that all the rows of atoms in one plane reverse together. A wall that moves row by row meets lower barriers. The learned potential PET-MAD proposed starts and steps. It relaxed 6 shaken copies of each single domain, 11 of each place of the wall and several starting paths for each band, and DFT tried the lowest. A copy of a single domain in which a row had reversed wasn't counted, though in a rich alloy one can be lower. The values in r²SCAN, PBEsol, LDA and HSE06 are single points on the main method's structures, stretched as each one's lattice of the pure host is, which tend to agree better than separate relaxations would. In a rich alloy the pure host's stretch leaves the other methods under stress. The DFT code's energies are on a shifted 2×2×1 k-mesh, at a cutoff of 540 eV (510 in HSE06). Its search for lower electronic states was on for each of those points, which were closed shells, without spin.", "numerical_checks": "One arrangement in a small cell is only a sample. Along one series of AlScN the wall's energy strayed from a smooth trend by up to about 20%. Barriers hold only for the cell that is named, since in AlN eight lone defects' effects on one changed by 100% of their mean size, on average, in a cell of twice the area.", "series": ["The 180° wall on (11-20), the armchair inversion boundary, in AlN alloyed with Mg and Ti in the ratio 1:1, in arrangement 1, changing the share of its Al that is replaced", "The 180° wall on (11-20), the armchair inversion boundary, in AlN with about 33% of its Al replaced, in arrangement 1, changing the guests"], "lab_check": "No measured barrier or binding energy was found, nor any directly measured wall energy, so those are unchecked. The main method met five of six marks on walls' structure and gap, which were set beforehand. At GaN's (10-10) wall one domain's Ga layers lie 7.5 pm along c from the other's N layers, against a measured 8 ± 1 (7% less), and the wall expands by 4.7 pm, against 0 ± 4, which is the miss (1.7% of the planes' spacing; Labat et al., doi:10.1021/acsnano.5b03857). That plane is lower than (11-20), as is seen. The gap there is unchanged within 0.4%, where luminescence suggests a fall of 0.55% (arXiv:1607.04036). That met its mark only barely, so small changes of a gap shouldn't be trusted. In GaN with 31% Sc, the steps between facing columns are 2% larger for the metals, and 15% smaller for N, than those imaged in a film that its authors modelled at that share (arXiv:2312.08645).", "wall_energy_mJ_per_m2": {"r²SCAN+rVV10": 254, "r²SCAN": 243, "PBEsol": 242, "LDA": 254, "HSE06": 242}, "mean_barrier_of_the_three_steps_in_both_directions_mJ_per_m2": {"r²SCAN+rVV10": 161, "r²SCAN": 162, "PBEsol": 146, "LDA": 153, "HSE06": 157}, "agreement": "The methods agree on the sign of the wall's energy, and span 5% of the largest value. The methods agree on the sign of the mean barrier to one step of the wall, and span 10% of the largest value.", "frame": "The wall lies in the xy plane, with the domain A above it and B below, and a step moves it upwards, so that B grows. From the non-polar parent, A's cations are shifted against its anions towards +x, and B's towards −x, and at a 90° wall both towards +z as well. A row is a line of atoms along x.", "steps": [{"band": 1, "cations_in_the_rows_that_reverse": {"Al": 6, "Mg": 1, "Ti": 1}, "barrier_upwards_and_downwards_eV": {"r²SCAN+rVV10": [1.132, 1.027], "r²SCAN": [1.14, 1.03], "PBEsol": [1.032, 0.916], "LDA": [1.07, 0.955], "HSE06": [1.102, 0.986]}}, {"band": 2, "cations_in_the_rows_that_reverse": {"Mg": 2, "Al": 5, "Ti": 1}, "barrier_upwards_and_downwards_eV": {"r²SCAN+rVV10": [1.463, 1.303], "r²SCAN": [1.48, 1.314], "PBEsol": [1.322, 1.175], "LDA": [1.357, 1.215], "HSE06": [1.461, 1.29]}}, {"band": 3, "cations_in_the_rows_that_reverse": {"Al": 5, "Ti": 2, "Mg": 1}, "barrier_upwards_and_downwards_eV": {"r²SCAN+rVV10": [0.68, 1.06], "r²SCAN": [0.687, 1.066], "PBEsol": [0.619, 0.987], "LDA": [0.639, 1.013], "HSE06": [0.635, 1.016]}}], "in_r²SCAN+rVV10": {"lattice_Å": {"a": 3.184, "c": 5.008}, "shift_between_the_domains_as_a_share_of_the_pure_host's": 0.967, "wall's_area_in_the_cell_Å2": 110.5, "pure_host's_wall_energy_mJ_per_m2": 299, "bonds_and_charges": {"about": "An ion's neighbours are the counter-ions within 1.27 times the mean of its three shortest bonds.", "in_a_single_domain": {"Al": {"ions_by_number_of_neighbours": {"4": 80}, "shortest_mean_longest_bond_Å": [1.782, 1.9, 2.022], "least_and_most_Bader_charge": [2.49, 2.5]}, "N": {"least_and_most_Bader_charge": [-2.5, -1.82]}, "Mg": {"ions_by_number_of_neighbours": {"4": 20}, "shortest_mean_longest_bond_Å": [1.917, 2.051, 2.139], "least_and_most_Bader_charge": [1.69, 1.7]}, "Ti": {"ions_by_number_of_neighbours": {"4": 20}, "shortest_mean_longest_bond_Å": [1.814, 1.924, 2.036], "least_and_most_Bader_charge": [2.02, 2.05]}}, "within_2.9_Å_of_the_walls": {"Al": {"ions_by_number_of_neighbours": {"4": 43}, "shortest_mean_longest_bond_Å": [1.789, 1.895, 2.023], "least_and_most_Bader_charge": [2.5, 2.5]}, "N": {"least_and_most_Bader_charge": [-2.5, -1.91]}, "Mg": {"ions_by_number_of_neighbours": {"4": 10}, "shortest_mean_longest_bond_Å": [1.899, 2.044, 2.164], "least_and_most_Bader_charge": [1.69, 1.7]}, "Ti": {"ions_by_number_of_neighbours": {"4": 11}, "shortest_mean_longest_bond_Å": [1.816, 1.924, 2.017], "least_and_most_Bader_charge": [2.02, 2.05]}}}}, "gap_on_the_k-mesh,_which_misses_Γ,_in_a_single_domain_and_with_the_walls_eV": {"r²SCAN+rVV10": [1.69, 1.72], "HSE06": [2.62, 2.64]}, "structure_in_r²SCAN+rVV10": {"about": "The atoms within 2.9 Å of the plane where the domains were joined, in Å.", "cell": [[10.017, 0.0, 0.0], [0.0, 11.029, 0.0], [0.024, 2.769, 23.964]], "atoms": ["Al -0.250 4.511 -2.390", "Al 2.225 6.281 -2.397", "N 0.321 6.346 -2.434", "N 2.675 4.478 -2.404", "Ti -0.241 10.018 -2.451", "Al 2.251 0.874 -2.367", "N 0.324 0.843 -2.411", "N 2.860 10.094 -2.306", "Mg 4.732 4.495 -2.395", "Al 7.274 6.314 -2.388", "N 5.403 6.498 -2.359", "N 7.905 4.596 -2.320", "Ti 4.758 10.035 -2.407", "Al 7.252 0.867 -2.474", "N 5.366 0.751 -2.561", "N 7.792 10.007 -2.436", "Al -0.204 1.855 -0.861", "Al 2.242 3.582 -0.819", "N 0.308 3.615 -0.822", "N 2.673 1.755 -0.799", "Al -0.193 7.203 -0.852", "Al 2.239 9.047 -0.853", "N 0.295 9.027 -0.950", "N 2.769 7.267 -0.873", "Mg 4.783 1.813 -0.871", "Al 7.238 3.662 -0.835", "N 5.434 3.597 -0.839", "N 7.850 1.784 -0.942", "Al 4.699 7.256 -0.813", "Ti 7.310 9.034 -0.807", "N 5.353 9.078 -0.781", "N 7.883 7.249 -0.841", "Mg 0.327 10.071 0.821", "Al 2.912 0.831 0.792", "N -0.234 0.989 0.840", "N 2.449 10.023 0.746", "Al 0.367 4.525 0.847", "Al 2.911 6.306 0.804", "N -0.107 6.354 0.816", "N 2.324 4.517 0.854", "Al 5.400 10.024 0.896", "Ti 7.889 0.926 0.774", "N 4.847 0.744 0.901", "N 7.379 10.112 0.756", "Mg 5.399 4.564 0.865", "Al 7.974 6.268 0.859", "N 4.768 6.475 0.816", "N 7.560 4.472 0.837", "Al 0.414 7.213 2.419", "Ti 2.877 9.091 2.343", "N -0.040 9.063 2.530", "N 2.301 7.338 2.259", "Al 0.432 1.832 2.398", "Al 2.870 3.588 2.421", "N -0.138 3.603 2.440", "N 2.330 1.714 2.361", "Al 5.481 7.185 2.366", "Mg 7.898 9.070 2.472", "N 4.868 9.112 2.449", "N 7.319 7.226 2.237", "Ti 5.376 1.772 2.420", "Al 7.975 3.650 2.434", "N 4.756 3.501 2.529", "N 7.343 1.777 2.445"]}, "run_times": ["r²SCAN+rVV10 relaxation of the unit cell, with starts or steps proposed by the learned potential PET-MAD, and its Berry phases (4 atoms): 26 s on 8 vCPUs (AMD EPYC).", "r²SCAN+rVV10 relaxations and elastic bands of a clean wall in the DFT code, with starts or steps proposed by the learned potential PET-MAD (60 atoms): 322 s on 8 vCPUs (AMD EPYC).", "r²SCAN+rVV10 single points, with a search for lower electronic states (60 atoms): 61 s on 8 vCPUs (AMD EPYC).", "r²SCAN+rVV10 relaxations of the alloy's two single domains, in the DFT code, with starts or steps proposed by the learned potential PET-MAD (240 atoms): 288 s on 16 vCPUs (AMD EPYC 9R45).", "r²SCAN+rVV10 relaxations of the alloy with the wall at one place, in the DFT code, with starts or steps proposed by the learned potential PET-MAD, 5 runs (240 atoms): 281 to 514 s each on 16 vCPUs (AMD EPYC, Intel Xeon).", "r²SCAN+rVV10 elastic bands of one step of the wall, in the DFT code, with starts or steps proposed by the learned potential PET-MAD, 3 runs (240 atoms): 2,038 to 6,518 s each on 16 vCPUs (Intel Xeon).", "r²SCAN+rVV10 single points, with a search for lower electronic states (240 atoms): 5,684 s on 16 vCPUs (Intel Xeon).", "r²SCAN relaxation of the unit cell, with starts or steps proposed by the learned potential PET-MAD, and its Berry phases (4 atoms): 22 s on 8 vCPUs (AMD EPYC).", "r²SCAN single points, with a search for lower electronic states (240 atoms): 1,609 s on 16 vCPUs (Intel Xeon).", "PBEsol relaxation of the unit cell, with starts or steps proposed by the learned potential PET-MAD, and its Berry phases (4 atoms): 20 s on 8 vCPUs (AMD EPYC).", "PBEsol single points, with a search for lower electronic states (240 atoms): 795 s on 16 vCPUs (Intel Xeon).", "LDA relaxation of the unit cell, with starts or steps proposed by the learned potential PET-MAD, and its Berry phases (4 atoms): 17 s on 8 vCPUs (AMD EPYC).", "LDA single points, with a search for lower electronic states (240 atoms): 686 s on 16 vCPUs (Intel Xeon).", "HSE06 relaxation of the unit cell, with starts or steps proposed by the learned potential PET-MAD (4 atoms): 19 s on 8 vCPUs (AMD EPYC).", "HSE06 single points, with a search for lower electronic states (240 atoms): 11,252 s on 16 vCPUs (AMD EPYC)."]}